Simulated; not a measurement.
{"property": "capture of carriers at a defect's level", "host": "zinc-blende ZnSe", "formula": "ZnSe", "space_group": "F-43m", "defect": "Ge on a site of Zn", "symbol": "Ge_Zn", "level": "(+2/+1)", "series": ["Capture at the levels of Ge_Zn in zinc-blende ZnSe", "Capture at the (+2/+1) level of Ge_Zn in zinc-blende ZnSe, alone and with a neighbouring defect", "Capture at the (+2/+1) level of defects on a site of Zn in zinc-blende ZnSe", "Capture at the (+2/+1) level of Ge on a cation's site, in several hosts"], "method": "Every value is calculated by DFT, and not measured, in our plane-wave PAW DFT code. Each is under its method's name: the screened hybrid HSE06; DD-r²SCAN, which is r²SCAN with a share of 1/ε∞ = 0.156 of unscreened exact exchange; the middle-range hybrid HISS; or plain r²SCAN, whose gap is too narrow. The cell has 216 sites, on r²SCAN's lattice, with one mean-value k-point and smooth cutoffs centred on 300 eV (HSE06 and HISS) and 360 eV (DD-r²SCAN and r²SCAN). The defect's runs and the band edges take large frozen cores for Se. Each charge's start came from a search of many sites, shapes and spins in r²SCAN and HSE06. HSE06 relaxed those starts. To find two states that a downhill path joins, one charge's structure is then given the other charge and relaxed. Each method relaxed both states at those spins, and followed each along the line through the minima, with closed shells kept unpolarised. Lower electronic states were searched for at both minima's structures, and not at the other points. The points take a looser SCF tolerance than the default, which moved a test's energy by under 0.2 meV. Where the carrier leaves its orbital on the defect, the difference of the two curves is extended as a straight line. Levels have Kumagai and Oba's correction (Phys. Rev. B 89, 195205), and count from that method's own band edges. The ions beyond the cell are added, as a second vibration that a point charge displaces, to the relaxation energies, Huang–Rhys factors, light, barriers and cross-sections. Cross-sections follow Alkauskas, Yan and Van de Walle (Phys. Rev. B 90, 075202), on each method's anharmonic curves. All take HSE06's electron–phonon coupling with the bands within 26 meV of the edge, uncorrected for the cell's charge, and a point charge's Sommerfeld factor at HSE06's harmonic mean mass. That analysis is by our own code. There is no spin–orbit coupling, dispersion term, vibrational entropy or narrowing of the gap by vibrations.", "lab_check": {"result": "This kind missed most of the marks that were set before it was compared with measurements. Only its levels passed. The figures are HSE06's, mostly for Si, Ge and GaN, and no gate oxide or silicon nitride was checked.", "levels": "Passed in HSE06 and DD-r²SCAN, and missed in the other two. 55 of 57 were found, and missed by 0.13 eV on average (10% of the gap), and by up to 0.67. DD-r²SCAN's missed by 0.13, HISS's by 0.18 and r²SCAN's by 0.28. Differences within a host missed by 0.14 eV, which is 90% of their mean size, though those over 0.2 eV had the right sign in 93% of pairs. The only three in oxides (Ga₂O₃ and ZnO) were all about 0.4 eV too shallow (34 to 71% of their depth). HSE06's gaps of GaN and AlN are 8% too narrow, and the other hybrids' 5 to 16% too wide. Oxides' gaps may be further off.", "relaxation_energies": "Missed. 20 were too large by 0.17 eV on average (53% of the measured mean), as an offset and not a factor, and the other hybrids' were larger still. In GaN about 0.07 eV of that comes from how the measured ones are defined. Changes within a host were good to 28%, and those over 0.1 eV had the right sign in 96% of pairs. Ten phonon energies were 37% too low, largely as they leave out the ions beyond the cell.", "light": "Missed. All 16 energies were too low, by 0.45 eV on average (17%; DD-r²SCAN's missed by 12% and HISS's by 11%) and by up to 1.3 in ZnO, though changes over 0.2 eV within a host all had the right sign. Ten widths in GaN were within 11% on average, but their order was unreliable.", "cross_sections": "Missed badly. 30 of 44 got a value. The 16 that release under three times their relaxation energy were off by a median factor of 10, and by up to 10⁵. The other 14 were off by a median factor of about 6,000, and by up to 10¹⁰ or more, nearly all too low, as were all 7 at attractive centres.", "barriers": "Missed. The cross-sections' own had a value for only 11, which missed by 0.02 eV on average, or as much as their size. Of the 16 classical barriers on the curves, 8 were under 0.1 eV, and the rest were 0.12 to 2.3 eV. So a high barrier or a small cross-section here doesn't show that the real capture is slow."}, "known_error": "A random sample, of 69 levels of 25 defects, was repeated in HSE06 in a cell about twice as large, at one k-point. In gaps over 2 eV the levels moved by 0.3% of the gap on average, the relaxation energies by 1.5% of their mean and the barriers by 5% of theirs. In narrower gaps those were 1.3%, 7% and 27%, the last mostly in a few cases. Cross-sections typically moved under twofold, but at worst by over 10⁵ (in Ge). By the later, fuller set of those repeats, about one in nine distances between the minima, and one in seven Huang–Rhys factors, moved by 10% or more. Searching 26 crossings in all coordinates changed their barriers by about 20% of their mean, and lowered 5 by over 0.1 eV. In a small cell, VASP's HSE06 repeated 172 sums of the two relaxation energies to 0.3% of their mean in the wider gaps, and to 0.5% in the narrower. In one more it ended in another electronic state, and was 55% higher. A barrier that rests on an extended curve is rough. Searching 47 defects again, with three times the random moves, found a state that was over 0.1 eV lower at 5 of their 154 stable charges (3%), all in oxides.", "definitions": "Q is the mass-weighted distance along the straight line from the higher charge's minimum (x = 0) to the lower's (x = 1). A charge's relaxation energy is its energy at the other's structure above its own minimum. Its phonon energy is from the cell's curvature along Q about that minimum, and its Huang–Rhys factor counts the phonons in its relaxation. A barrier on the curves is the least classical energy at which the two states meet, with the carrier at its band's edge. Tunnelling or a crossing off the line can make a real activation energy far lower, and a repulsive centre's field adds to it. Marcus's is (released − λ)²/4λ, for the mean relaxation energy λ, where the two are within twofold. A capture is inverted if it releases more than the final charge's relaxation energy. Light's energies are vertical ones, between the level and that band's edge. They're given where they lie in the gap and both charges keep the carrier on the defect, and don't show that it glows. A width is at half height, for a Gaussian. It takes one vibration along the line for all those in the cell, and so is narrower than they would give wherever soft and stiff ones both take part. A cross-section is for direct capture by many phonons alone, into one final structure, and is the coefficient over √(3kT/m), with the density-of-states mass. It leaves out capture through excited or hydrogen-like states, other vibrations, Auger capture and light, so a real one can be far larger. The carrier is taken to be in its band, though many oxides trap holes by themselves. A host's atom between the sites, with an empty site beside it, has sometimes just swung aside by about 1 Å, with its bonds whole. A small v is a vacancy.", "band_gap_eV": {"HSE06": 2.42, "DD-r²SCAN": 2.81, "HISS": 2.86, "r²SCAN": 1.87}, "level_above_valence_band_eV": {"HSE06": 1.13, "DD-r²SCAN": 1.24, "HISS": 1.42, "r²SCAN": 0.66}, "distance_between_the_minima_u½Å": {"HSE06": 3.14, "DD-r²SCAN": 3.24, "HISS": 3.28, "r²SCAN": 3.13}, "longest_move_of_an_atom_Å": {"HSE06": 0.15, "DD-r²SCAN": 0.15, "HISS": 0.15, "r²SCAN": 0.14}, "part_of_each_relaxation_energy_from_ions_beyond_the_cell_eV": 0.06, "states": [{"charge": 2, "net_spin_μB": 0, "structure_in_HSE06": "One Ge lies on a 4-fold site of Zn, with 4 Se at 2.39 Å.", "relaxation_energy_eV": {"HSE06": 0.55, "DD-r²SCAN": 0.58, "HISS": 0.63, "r²SCAN": 0.49}, "phonon_energy_meV": {"HSE06": 22, "DD-r²SCAN": 22, "HISS": 23, "r²SCAN": 21}, "Huang_Rhys_factor": {"HSE06": 24.0, "DD-r²SCAN": 26.0, "HISS": 27.0, "r²SCAN": 23.0}}, {"charge": 1, "net_spin_μB": 1, "structure_in_HSE06": "One Ge lies on a 4-fold site of Zn, with 4 Se at 2.53 to 2.54 Å.", "relaxation_energy_eV": {"HSE06": 0.58, "DD-r²SCAN": 0.62, "HISS": 0.66, "r²SCAN": 0.54}, "phonon_energy_meV": {"HSE06": 20, "DD-r²SCAN": 20, "HISS": 21, "r²SCAN": 20}, "Huang_Rhys_factor": {"HSE06": 28.0, "DD-r²SCAN": 30.0, "HISS": 31.0, "r²SCAN": 27.0}}], "electron_capture": {"reaction": "Ge_Zn(+2) + e⁻ → Ge_Zn(+1)", "centre": "attractive", "energy_released_eV": {"HSE06": 1.3, "DD-r²SCAN": 1.57, "HISS": 1.44, "r²SCAN": 1.21}, "barrier_rests_on_an_extended_curve_in": "HSE06, DD-r²SCAN, HISS and r²SCAN", "Marcus's_barrier_eV": {"HSE06": 0.23, "DD-r²SCAN": 0.39, "HISS": 0.25, "r²SCAN": 0.23}, "emitted_light_eV": {"HSE06": 0.71, "DD-r²SCAN": 0.95, "HISS": 0.79, "r²SCAN": 0.67}, "its_width_at_0_K_eV": {"HSE06": 0.27, "DD-r²SCAN": 0.28, "HISS": 0.29, "r²SCAN": 0.26}, "absorbed_light_that_frees_the_carrier_eV": {"HSE06": 1.85, "DD-r²SCAN": 2.15, "HISS": 2.08, "r²SCAN": 1.7}, "doubts_on_the_cross_section": "An attractive centre often captures much faster through its hydrogen-like states.", "direct_multiphonon_cross_section_at_300_K_cm²": {"HSE06": 4.1e-16, "DD-r²SCAN": 2.8e-18, "HISS": 2.1e-16, "r²SCAN": 1.4e-15}, "its_range_among_the_hybrids_in_decades": 2.2, "in_HSE06": {"coupling_eV_per_u½Å": 0.05, "coupling_taken_at": "Ge_Zn(+1)", "Sommerfeld_factor_at_300_K": 12.0, "coefficient_at_300_K_cm³_per_s": 1.3e-08, "cross_section_cm²": {"150 K": 1.9e-17, "450 K": 2.4e-15}, "its_activation_energy_near_300_K_eV": 0.12}}, "hole_capture": {"reaction": "Ge_Zn(+1) + h⁺ → Ge_Zn(+2)", "centre": "repulsive", "energy_released_eV": {"HSE06": 1.13, "DD-r²SCAN": 1.24, "HISS": 1.42, "r²SCAN": 0.66}, "barrier_on_the_curves_eV": {"r²SCAN": 0.02}, "Marcus's_barrier_eV": {"HSE06": 0.14, "DD-r²SCAN": 0.17, "HISS": 0.23, "r²SCAN": 0.01}, "emitted_light_eV": {"HSE06": 0.57, "DD-r²SCAN": 0.66, "HISS": 0.78, "r²SCAN": 0.17}, "its_width_at_0_K_eV": {"HSE06": 0.24, "DD-r²SCAN": 0.25, "HISS": 0.26}, "absorbed_light_that_frees_the_carrier_eV": {"HSE06": 1.71, "DD-r²SCAN": 1.86, "HISS": 2.08, "r²SCAN": 1.21}, "doubts_on_the_cross_section": "The coupling along the line is very weak, as it is where symmetry forbids it, so other vibrations, or a band just past the edge, may carry the capture. With the coupling at Ge_Zn(+1) instead, HSE06 gives 1.7e-23 cm².", "direct_multiphonon_cross_section_at_300_K_cm²": {"HSE06": 2.8e-22, "DD-r²SCAN": 4.9e-23, "HISS": 6.5e-24, "r²SCAN": 5e-20}, "its_range_among_the_hybrids_in_decades": 1.6, "in_HSE06": {"coupling_eV_per_u½Å": 0.0002, "coupling_taken_at": "Ge_Zn(+2)", "Sommerfeld_factor_at_300_K": 0.015, "coefficient_at_300_K_cm³_per_s": 3.4e-15, "cross_section_cm²": {"150 K": 3.3e-24, "450 K": 2.5e-21}, "its_activation_energy_near_300_K_eV": 0.15}}, "agreement_between_methods": {"the_level_lies": {"in the gap's lower half": "HSE06, DD-r²SCAN, HISS and r²SCAN"}, "the_lower_barrier_on_the_curves_is": {"the hole's": "HSE06, DD-r²SCAN and r²SCAN", "neither, within 0.05 eV or both too high": "HISS"}, "the_electron's_capture_is": {"inverted": "HSE06, DD-r²SCAN, HISS and r²SCAN"}, "the_hole's_capture_is": {"inverted": "HSE06, DD-r²SCAN, HISS and r²SCAN"}, "range_of_λ_among_the_hybrids_as_percent_of_its_mean": 13}, "atoms_in_HSE06": {"orbital_that_takes_the_carrier": "By Löwdin's projections at x = 0.5 and one k-point, which can make like atoms differ, it has 28% on Ge1 (mostly s), 14% on Se3 (mostly p), 14% on Se1 (mostly p), 14% on Se2 (mostly p) and 14% on Se4 (mostly p), and 3% on the half of the atoms that is furthest from the defect.", "bonds_and_near_distances_that_change_most_Å_from_+2_to_+1": ["Se3–Ge1 2.393 → 2.536", "Se1–Ge1 2.392 → 2.536", "Se2–Ge1 2.392 → 2.535", "Se4–Ge1 2.393 → 2.534", "Zn2–Se1 2.579 → 2.499", "Se3–Zn1 2.579 → 2.498"], "columns": "atom | place at x = 0, in Å from the defect's middle | move to x = 1, in Å | moments at x = 0 and 1, in μB | Bader charges likewise", "nearest_atoms": ["Ge1 | 0.00 0.00 0.00 | 0.00 0.00 0.00 | 0.00 0.17 | 1.10 0.90", "Se1 | 1.38 1.38 1.38 | 0.08 0.08 0.09 | 0.00 0.16 | -0.72 -0.77", "Se2 | -1.38 1.38 -1.38 | -0.09 0.08 -0.08 | 0.00 0.16 | -0.72 -0.77", "Se3 | 1.38 -1.38 -1.38 | 0.08 -0.09 -0.08 | 0.00 0.16 | -0.72 -0.77", "Se4 | -1.38 -1.38 1.38 | -0.08 -0.08 0.08 | 0.00 0.15 | -0.72 -0.77", "Zn1 | 2.88 -2.88 0.08 | -0.01 0.01 -0.04 | 0.00 0.01 | 0.85 0.85", "Zn2 | 2.88 -0.08 2.88 | -0.01 0.04 -0.01 | 0.00 0.01 | 0.85 0.85"]}, "curves_in_HSE06": {"columns": "x | Q in u½Å | the cell's energy in eV above its own minimum, of Ge_Zn(+2) | of Ge_Zn(+1). Brackets mark a point that the curve leaves out, as one charge's electrons are changing their state there or before it, and a dash one that wasn't obtained.", "points": ["-1.85 | -5.81 | 2.635 | –", "-1.41 | -4.44 | 1.430 | –", "-0.97 | -3.06 | 0.628 | (1.938)", "-0.51 | -1.60 | 0.160 | 1.203", "0.00 | 0.00 | 0.000 | 0.523", "0.25 | 0.79 | 0.034 | 0.290", "0.50 | 1.57 | 0.133 | 0.127", "0.75 | 2.36 | 0.288 | 0.031", "1.00 | 3.14 | 0.494 | 0.000", "1.53 | 4.80 | 1.071 | 0.131", "2.13 | 6.70 | 1.932 | 0.584", "2.78 | 8.74 | (3.006) | 1.383", "3.49 | 10.95 | (4.195) | 2.582"]}, "host_crystal": {"primitive_cell_Å": ["2.8333 -2.8333 0.0000", "-2.8333 0.0000 -2.8333", "2.8333 2.8333 0.0000"], "supercell_matrix": [[-3, 0, 3], [-3, 0, -3], [-3, -6, -3]], "nearest_image_Å": 17, "means_over_directions_in_r²SCAN": {"optical_permittivity": 6.41, "static_permittivity": 9.46, "mean_longitudinal_optical_phonon_meV": 31}, "masses_of_one_band_and_valley_in_HSE06": {"electron": {"density_of_states": 0.13, "harmonic_mean": 0.13}, "hole": {"density_of_states": 0.92, "harmonic_mean": 0.28}}}, "run_times": ["HSE06 relaxation and search for lower electronic states in our DFT code, 3 runs (216 atoms): 27 to 28 s each on one H100.", "HSE06 in our DFT code: both charges' relaxations, the points of both curves, and the searches for lower electronic states (216 atoms): 220 s on one H100.", "HSE06 relaxation of the perfect supercell, and band edges in the primitive cell, in our DFT code (216 atoms): 13 s on one H100.", "HSE06 electron–phonon couplings with the band edges in our DFT code (216 atoms): 173 s on one H100.", "DD-r²SCAN in our DFT code: both charges' relaxations, the points of both curves, and the searches for lower electronic states (216 atoms): 319 s on one H100.", "DD-r²SCAN relaxation of the perfect supercell, and band edges in the primitive cell, in our DFT code (216 atoms): 15 s on one H100.", "HISS in our DFT code: both charges' relaxations, the points of both curves, and the searches for lower electronic states (216 atoms): 333 s on one H100.", "HISS relaxation of the perfect supercell, and band edges in the primitive cell, in our DFT code (216 atoms): 26 s on one H100.", "r²SCAN in our DFT code: both charges' relaxations, the points of both curves, and the searches for lower electronic states (216 atoms): 1,966 s on 32 vCPUs (AMD EPYC 9755).", "r²SCAN relaxation of the perfect supercell, and band edges in the primitive cell, in our DFT code (216 atoms): 143 s on 32 vCPUs (Intel Xeon)."]}